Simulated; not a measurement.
{"formula": "K4Pm3AcO8", "space_group": "R-3m", "property": "relaxed structure and formation energy", "method": {"name": "r²SCAN", "program": "our DFT code", "known_error": "On compounds of trivalent lanthanides with 4f in the core in our tests, it missed measured volumes by 1.5% and five formation enthalpies by 0.1 eV per atom on average."}, "notes": ["A learned potential took the relaxation's first steps, and DFT finished it. No distortion of lower symmetry was looked for, except any that an order of spins or orbitals brings, so the crystal may be unstable against one.", "The values with spin–orbit coupling rest on a further run, with no atom moved. All the others leave it out.", "The hull is built from a list of measured and predicted phases of these elements, in the same method. Most of those were relaxed by a learned potential and then loosely by DFT, which in a few left the potential's cell as it was.", "The density takes Pm's mass number as 145.", "A label such as K1 counts that element's sites, in the structure's order.", "The formation energy is relative to bcc K, double hcp Pm, fcc Ac and O₂ molecules.", "Our list of phases has no other structure of this formula, so none was compared.", "Pm is calculated as trivalent, with its 4f electrons held in the core, so their moment and levels are left out. Its PAW file is pslibrary's, regenerated with an added f projector that was set by agreement with VASP.", "Holding 4f in the core leaves false steps in formation energy from one lanthanide to the next. In our tests against measurement, and relative to La₂O₃, the sesquioxides in plain r²SCAN are bound too weakly by 0.4 eV for each Pr, 0.25 for Nd and 0.1 for Sm, and too strongly by up to 0.1 for Tb to Er and 0.2 for Tm. Gd's and Lu's, with 4f in the valence, are 0.15 and 0.2 too weak on that scale. The steps are smaller in alloys. The energy above the hull mostly cancels these steps. A frozen 4f shell overstates the lanthanides' contraction. In our r²SCAN tests against measured cells, insulators' volumes were typically 2% too large with Pr or Nd and 1 to 2% too small with Dy to Tm, against 0.5% too large with Y, La or Lu.", "Promethium and actinium have no stable isotopes, so this crystal is radioactive.", "The gap in r²SCAN is usually too narrow, but the 4f levels that are left out, above all Pr's and Tb's, can really lie inside a wide gap, and make the real one narrower still.", "With spin–orbit coupling a gap in r²SCAN is usually too narrow, so it needn't be nearer the real one than the gap without.", "Its values with spin–orbit coupling are our DFT code's without it, plus the changes that VASP finds in r²SCAN, since our DFT code can't add it with our PAW files that hold 4f electrons in the core."], "caution": "Some of these results are doubtful; see the notes after them.", "structure": {"cell": {"a": 7.315, "c": 18.715}, "sites": [["K", "3a", 0, 0, 0], ["K", "9e", 0.5, 0, 0], ["Pm", "9d", 0.5, 0, 0.5], ["Ac", "3b", 0, 0, 0.5], ["O", "6c", 0, 0, 0.2307], ["O", "18h", 0.1605, 0.8395, 0.1022]], "relaxed_in": "r²SCAN", "before_relaxation": {"source": "a calculated one from the Alexandria database", "space_group": "R-3m", "cell": {"a": 7.348, "c": 18.951}, "sites": [["K", "3a", 0, 0, 0], ["K", "9e", 0.5, 0, 0], ["Pm", "9d", 0.5, 0, 0.5], ["Ac", "3b", 0, 0, 0.5], ["O", "6c", 0, 0, 0.2298], ["O", "18h", 0.1611, 0.8389, 0.1029]]}}, "values": {"formation_energy_eV_per_atom": -2.837, "energy_above_hull_meV_per_atom": 13, "band_gap_eV": 3.92, "density_g_per_cm3": 5.44, "volume_Å3_per_atom": 18.07, "magnetic_order_without_4f_moments": "none", "formation_energy_with_spin_orbit_eV_per_atom": -2.829, "band_gap_with_spin_orbit_eV": 3.67, "dimensions_of_bonding": 3, "is_polar": false, "nearest_neighbours_Å": {"Pm–O": 2.4, "Ac–O": 2.5, "K–O": 2.79}, "neighbours": {"K1": "6 O at 2.79 Å [KO₆ octahedron, angles 78 to 102°]", "K2": "6 O (2 at 2.85 and 4 at 2.88 Å) [KO₆ octahedron, angles 79 to 101°]", "Pm": "6 O (4 at 2.40 and 2 at 2.43 Å) [PmO₆ octahedron, angles 81 to 99°]", "Ac": "6 O at 2.50 Å [AcO₆ octahedron, angles 81 to 99°]", "O1": "3 Pm at 2.43 Å and 3 K at 2.85 Å", "O2": "2 Pm at 2.40 Å, 1 Ac at 2.50 Å and 3 K (1 at 2.79 and 2 at 2.88 Å)"}, "shortest_distances_of_other_pairs_Å": {"K–K": 3.66, "Pm–Pm": 3.66, "Pm–Ac": 3.66, "K–Pm": 3.77, "K–Ac": 3.77}, "lowest_mixture_of_other_formulas": [{"formula": "KPmO2", "space_group": "R-3m", "share_of_atoms": 0.75, "formation_energy_eV_per_atom": -2.874, "structure_is_by_analogy": true}, {"formula": "KAcO2", "space_group": "R-3m", "share_of_atoms": 0.25, "formation_energy_eV_per_atom": -2.775, "structure_is_by_analogy": true}], "energy_above_that_mixture_meV_per_atom": 13}, "notes_on_the_results": {"notes": ["Through its 6 O, Pm shares edges with 4 Pm and 2 Ac. Through its 6 O, Ac shares edges with 6 Pm. That count leaves out K.", "No moments survive from a start with parallel spins.", "Whether the band gap is direct is left open, since the calculated cell is nearly 4 copies of a smaller one, whose bands it folds together.", "In VASP's r²SCAN, the gap with spin–orbit coupling is 3.69 eV, against 3.94 eV without it. Its band edges weren't searched for again with spin–orbit coupling, so its gap with that may be too wide."]}, "run_times": {"relaxation_and_ground_state": ["The learned potential PET-OMat, first guess at the structure, which DFT may not use (16 atoms): 9 s on 4 vCPUs (Intel Xeon).", "Our DFT code, r²SCAN single point, 2 runs (16 atoms): 32 s (5×5×5 k-mesh) and 68 s (50 k-points, spin-polarised) on 4 vCPUs (Intel Xeon).", "Our DFT code, r²SCAN relaxation (16 atoms, 50 k-points, 6 steps): 2.0 min on 4 vCPUs (Intel Xeon).", "Our DFT code, r²SCAN single point with band energies, 2 runs (16 atoms, 50 k-points): 19 s (bands at 3 k-points) and 36 s (bands at 32 k-points) on 4 vCPUs (Intel Xeon)."]}}